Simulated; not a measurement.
{"formula": "SmCrO3", "space_group": "Pnma", "property": "sound speeds, the Debye temperature, and rough estimates of the thermal conductivity", "method": {"name": "Christoffel's equation for sound, starting from the crystal as relaxed in BLYP", "program": "dft", "run_in": "BLYP", "by_quantity": ["Debye temperature, longitudinal speed of sound, transverse speed of sound: BLYP, from the elastic constants"], "in_general": "The elastic constants, from strained cells in the ground state's own method, give the speeds and the Debye temperature. Cahill's model gives the conductivity of a glass, and Slack's formula a rough one for the crystal, with no scattering calculated and the anharmonicity guessed from Poisson's ratio. In our test on 51 measured crystals, with r²SCAN's elastic constants, Slack's was typically off by a factor of 2.6, either way. The ground state's own program gives the stresses. Our own scripts fit the elastic constants to them, and apply the published formulas.", "caveats": ["Our PAW files hold the 4f electrons of Sm in the core, as those of a trivalent ion, so its 4f moments and levels are left out unless a method treats that shell by name."]}, "values": {"longitudinal_sound_speed_of_a_polycrystal_in_km/s": 6.4, "shear_sound_speed_of_a_polycrystal_in_km/s": 3.52, "Debye_mean_of_the_sound_speeds_in_km/s": 3.92, "highest_sound_speed_in_any_direction_in_km/s": 6.56, "lowest_sound_speed_in_any_direction_in_km/s": 3.04, "acoustic_impedance_of_a_polycrystal_in_MRayl": 44.7, "Debye_temperature_from_the_elastic_constants_in_K": 511, "least_lattice_thermal_conductivity_at_300_K_by_Cahill's_model_in_W/(m_K)": 1.19, "lattice_thermal_conductivity_at_300_K_by_Slack's_formula_in_W/(m_K)": 7.8}, "structure": {"cell": {"a": 5.651, "b": 7.763, "c": 5.424}, "sites": [["Sm", "4c", 0.0604, 0.25, 0.4855], ["Cr", "4a", 0, 0, 0], ["O", "4c", 0.4717, 0.25, 0.5939], ["O", "8d", 0.2038, 0.549, 0.7007]], "relaxed_in": "BLYP", "starting_structure": "a calculated one from the Materials Project"}, "notes_on_the_results": {"notes": ["Sound, from the elastic constants by the DFT code's BLYP: in a polycrystal 6.40 km/s lengthwise and 3.52 in shear, from a bulk modulus of 170 GPa, a shear modulus of 86.8 GPa and a density of 6.99 g/cm³. Its acoustic impedance is 44.7 MRayl.", "The three waves' speeds in km/s are 6.03, 3.82 and 3.71 along a; 6.53, 3.82 and 3.43 along b; 6.31, 3.71 and 3.43 along c. Over all directions they range from 3.04 to 6.56.", "Debye temperature: 511 K, from a mean speed of 3.92 km/s, which is over the single crystal's directions and weights the slowest waves most.", "Cahill's model gives 1.19 W/(m K) at 300 K for the conductivity that its lattice would have as a glass, which is roughly the least that it could have.", "Slack's formula gives 7.8 W/(m K) at 300 K, for 20 atoms in the primitive cell and a Grüneisen parameter of 1.67, which is only guessed from Poisson's ratio, 0.28. No scattering of phonons was calculated."]}, "run_times": {"this_calculation": ["BLYP relaxation in a fixed cell for the elastic constants, 7 runs (20 atoms, 90 k-points, spin-polarised): from 9 s (1 step) to 90 s (4 steps) on 16 vCPUs, summing to 5.7 min."]}}